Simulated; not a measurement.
{"formula": "NaV4O10", "space_group": "P-1", "property": "magnetic ground state among collinear orders", "method": {"name": "r²SCAN+U (U = 1 eV on V)", "program": "dft", "known_error": "On oxides and halides with a U in our tests, it told rightly whether a magnet has a net moment or is an antiferromagnet in 158 of 184, missed measured ordered moments by 0.3 μB on average, and gave an order to 10 of 11 that really have none. Its competing phases and elements may have used any of our builds. Put on one zero, their energies agreed within 0.13 meV per atom in nine of ten, but about one magnetic run in fifty ended in another state."}, "notes": ["The moments are spins alone, and a site's is that within a sphere whose radius is about 0.4 of its atom's shortest bond.", "A label such as V2 counts that element's sites, in the structure's order.", "A U can give moments to a compound with one d electron that really has none, as it does the metal SrVO₃, and VO₂, whose ions really pair.", "With a U, an order of the d orbitals can distort a crystal far more than it really does."], "caution": "Some of these results are doubtful; see the notes after them.", "values": {"magnetic_order": "ferromagnetic", "kind_of_order_is_decided_in_this_method": false, "net_moment_μB_per_formula_unit": 1.0, "magnetisation_T": 0.06, "site_moments_μB": {"V2": 0.59, "V1": 0.04, "V4": 0.14, "O1": -0.09, "O6": -0.07}, "list_of_orders_from_another_structure_or_filling": [{"order": "spins opposed in none of the V–V pairs at 3.62 Å, all at 3.67 Å, all at 6.05 Å and all at 6.37 Å", "energy_meV_per_magnetic_atom": -0.8}, {"order": "spins opposed in none of the V–V pairs at 3.62 Å, all at 3.67 Å, all at 6.05 Å and none at 6.37 Å", "energy_meV_per_magnetic_atom": -0.8}, {"order": "spins opposed in none of the V–V pairs at 3.62 Å, none at 3.67 Å, all at 6.05 Å and all at 6.37 Å", "energy_meV_per_magnetic_atom": -0.7}, {"order": "spins opposed in none of the V–V pairs at 3.62 Å, none at 3.67 Å, none at 6.05 Å and all at 6.37 Å", "energy_meV_per_magnetic_atom": 0.0}, {"order": "parallel spins", "energy_meV_per_magnetic_atom": 0}, {"order": "spins opposed in all of the V–V pairs at 3.62 Å, half at 3.67 Å, half at 6.05 Å and none at 6.37 Å", "energy_meV_per_magnetic_atom": 149}]}, "structure": {"cell": {"a": 6.091, "b": 7.244, "c": 9.467, "alpha": 96.73, "beta": 97.4, "gamma": 107.37}, "sites": [["Na", "2i", 0.2013, 0.2491, 0.0007], ["V", "2i", 0.0068, 0.4016, 0.6656], ["V", "2i", 0.0077, 0.9036, 0.6695], ["V", "2i", 0.4172, 0.2557, 0.6628], ["V", "2i", 0.4204, 0.7553, 0.6658], ["O", "2i", 0.019, 0.9391, 0.8415], ["O", "2i", 0.0322, 0.4257, 0.8365], ["O", "2i", 0.0573, 0.1625, 0.6159], ["O", "2i", 0.057, 0.6523, 0.6245], ["O", "2i", 0.3078, 0.688, 0.3969], ["O", "2i", 0.3181, 0.1876, 0.3996], ["O", "2i", 0.333, 0.4764, 0.628], ["O", "2i", 0.3347, 0.9824, 0.6382], ["O", "2i", 0.4819, 0.309, 0.8343], ["O", "2i", 0.4973, 0.7901, 0.8362]], "relaxed_in": "r²SCAN+U (U = 1 eV on V)", "starting_structure": "a calculated one from the Alexandria database"}, "ground_state": {"method": "r²SCAN+U", "program": "dft", "energy_above_hull_meV_per_atom": 15}, "notes_on_the_results": {"notes": ["By their coarse meshes of k-points, the list's energies can be several meV off.", "The runs in the list of orders had another structure, spin state or filling of the orbitals than the ground state, so their energies don't measure the coupling of its spins.", "The crystal's relaxation began in space group C2/m with 15 atoms in the primitive cell, and didn't keep that symmetry.", "The magnetic order is undecided, since the orders that were compared may have ended in different structures or states. The values are for the one that ends lowest.", "This is the lowest state found from 22 collinear starts. The list's distances and energies, per magnetic atom, are from rougher runs with fewer k-points, on the structure to which parallel spins first relaxed. The list leaves out further rough runs on this state's own structure, in which the closest order of another kind lies 0.2 meV per magnetic atom above it. The list leaves out further states, from +0.1 up. The atoms that count as magnetic here are 1/4 of the V.", "The electrons with a U may settle in several states, and this is the lowest that a search found in this cell. The orbitals with a U have less symmetry than the starting structure, and the atoms were free to follow."]}}